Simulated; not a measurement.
{"material": "amorphous SiO₂/largely crystalline HfO₂ with an oxide layer of 50% Ga and 50% Sc, at 3.6×10¹⁴ cations/cm²", "family": "thinner and thicker dipole layers between amorphous silica and largely crystalline hafnia", "design": {"dopant": "Sc", "codopant": "Ga", "share": 50, "cations": 4}, "added_cations_1e14_per_cm2": {"Ga": 1.81, "Sc": 1.81}, "method": "Learned potentials made this structure. NEP89 quenched the two films, and PET-MAD relaxed them, and then, with every mass set to 25 u, melted the middle of the stack at 5000 K, held it at 3200 K for 4.5 ps, cooled it to 1400 K in 9 ps and then to 100 K, and relaxed it. r²SCAN at 500 eV (PAW, Γ point, dipole correction) then relaxed it for up to 12 steps, towards 0.12 eV/Å. Atoms tagged 0 stayed where the potentials put them, and those tagged 2 moved as one body. The undoped stacks' and crystalline oxides' values were calculated beforehand in the DFT code, with the same PAW files. A threshold shift is the vacuum step of a blank, which is the same stack with a layer of HfO₂, less this stack's. The blank's layer has as many cations as this one. What HSE06 adds to the blank is taken from a blank with eight. No cell was tested for whether bonds still join the silica to the hafnia.", "check_against_measurements": "At this dose the method failed its check. With La, Al and Y, mean shifts from the blank were 0.165 V off, where predicting no shift gives 0.166, though the three came out in the measured order. From the stack with no layer, which wasn't the check's zero, they were 0.05 V off. The measured values were interpolated or scaled from other doses, and the other elements and quantities are unchecked at this one. No measured shift was compared for Ga. Measured with Sc alone, in other stacks: −0.05 V for a whole film of its oxide, with fixed charge taken out (Adachi et al., ECS Transactions 11(4), 157, 2007).", "limits": "There is no silicon channel, gate metal or fixed charge, and the layer was put at the interface by hand. The potentials have no explicit long-range electrostatics. PET-MAD's energies favour large dipoles more than r²SCAN's do, so it probably exaggerates differences between layers. The slab's free faces can set its gap. The melt's height is fixed by an assumed volume for each oxide, which the added thickness mostly repeats.", "note": "This is one small glass. Its step scatters from glass to glass by 0.6 to 1.2 V, depending on the layer, so only the mean of many is a prediction. A state's shares are as the DFT code divides it among the atoms, and another division would give other shares.", "zero_of_the_shifts": "The blank only adds HfO₂ to HfO₂, which should shift nothing, yet its vacuum step lies 0.21 ± 0.05 V from that of the stack with no layer, for an unknown cause. So the zero of these shifts is unsure by about that much, and those from the blank were mostly more negative than the measured ones. This layer's mean shift is negative from the blank and positive from the stack with no layer, so the calculation doesn't show which way it moves a threshold.", "threshold_shift_of_all_cells_V": {"mean": -0.055, "standard_error": 0.077, "cells": 127, "mean_from_the_stack_with_no_layer": 0.153}, "r2SCAN": {"vacuum_step_hafnia_less_silica_eV": -1.211, "slab_gap_eV": 4.187, "highest_filled_state_shares": {"O": 0.94, "Si": 0.0, "Hf": 0.06, "Sc": 0.0, "Ga": 0.0}, "lowest_empty_state_shares": {"O": 0.4, "Si": 0.0, "Hf": 0.6, "Sc": 0.0, "Ga": 0.0}, "threshold_shift_V": -0.164, "largest_force_left_eV_per_angstrom": 0.052, "dopants": {"Ga": {"effective_coordination_number": 3.91, "oxygen_bond_angstrom": 1.846, "share_of_its_oxygens_on_Si": 0.62, "share_of_its_oxygens_on_Hf": 0.5}, "Sc": {"effective_coordination_number": 3.91, "oxygen_bond_angstrom": 2.023, "share_of_its_oxygens_on_Si": 0.38, "share_of_its_oxygens_on_Hf": 0.75}}, "Si_O_Si_bridges": 42, "oxygens_on_one_Si": 12, "O_O_bonds": 0}, "structure_from_the_learned_potentials": {"cell_angstrom": [10.5, 10.5, 27.0], "elements": "O O O O Si O O Si O O O Si O O Si O O Si O O O O O O O O O O Si O Si O Si O O Si O Si O O O O Si O Si O O Si O O Si Si Si O O Si O O O O O Si Si O Si Si O Si Si Si O O O O O O O O O O Hf Hf Hf Hf Hf O Hf O O Hf Hf O O O O O O O O Hf O O O Hf Hf O Hf O O Hf Hf O Hf O O Hf O O O O O O Hf O O Hf Hf Hf O O Hf Hf Hf O Hf O O O O O O O O O O O O Sc Ga Sc O Ga O O", "tags": "0100001010110000100011001011011001110111011010101010100011111110001101102121212122212111221212222211221212211112222121111221121121112222111112211111111111", "positions_angstrom": [[1.927, 1.31, 7.411], [7.842, 9.433, 12.197], [3.949, 4.829, 5.64], [0.362, 1.265, 5.29], [1.901, 1.433, 5.778], [4.692, 8.739, 5.156], [6.187, 7.148, 11.44], [2.369, 4.428, 5.77], [7.984, 3.275, 13.037], [0.579, 6.617, 7.214], [9.863, 4.652, 14.115], [5.301, 5.591, 14.506], [9.398, 4.539, 6.991], [5.057, 4.369, 7.841], [8.849, 8.543, 5.836], [2.846, 0.21, 5.264], [7.873, 2.786, 15.719], [0.757, 1.27, 8.528], [10.086, 7.746, 5.115], [2.122, 8.178, 5.635], [6.543, 1.3, 13.873], [8.293, 5.77, 12.074], [7.41, 8.107, 5.203], [7.438, 3.297, 8.216], [5.384, 2.742, 9.818], [5.612, 6.641, 6.45], [4.591, 8.179, 9.552], [3.465, 7.622, 11.849], [5.364, 5.053, 6.41], [9.408, 1.324, 14.104], [2.248, 1.561, 11.052], [6.166, 9.104, 7.274], [8.04, 3.655, 6.739], [2.04, 3.196, 10.759], [0.359, 5.113, 9.36], [8.422, 8.398, 8.967], [9.86, 1.13, 7.723], [7.978, 2.077, 14.176], [3.885, 1.297, 11.192], [0.137, 2.639, 9.221], [2.357, 2.89, 5.217], [6.978, 9.03, 9.526], [7.348, 6.204, 10.77], [6.804, 4.389, 5.929], [0.581, 3.763, 10.269], [1.598, 4.3, 7.226], [5.169, 9.546, 11.886], [5.981, 8.136, 5.966], [6.804, 0.841, 10.796], [1.528, 5.65, 5.015], [5.248, 1.2, 10.245], [9.491, 1.085, 6.136], [6.12, 3.859, 8.973], [8.904, 10.156, 5.684], [3.611, 9.394, 7.462], [0.962, 7.053, 5.697], [1.492, 1.236, 12.423], [9.16, 9.615, 9.868], [8.366, 6.943, 9.714], [1.58, 0.668, 9.82], [6.621, 5.002, 10.011], [7.715, 9.982, 10.669], [4.842, 8.131, 11.17], [8.875, 8.168, 7.41], [4.966, 9.235, 8.353], [0.256, 5.11, 7.729], [1.518, 6.422, 13.257], [9.068, 4.411, 12.696], [3.306, 9.262, 5.862], [2.896, 7.256, 13.341], [5.016, 0.238, 9.0], [8.444, 2.309, 5.916], [2.636, 6.491, 21.923], [2.504, 0.022, 18.149], [2.632, 1.242, 21.925], [2.779, 8.468, 14.414], [6.133, 8.931, 21.981], [0.494, 2.72, 16.036], [4.38, 1.282, 19.971], [4.589, 2.544, 16.214], [9.634, 5.12, 20.451], [4.384, 2.535, 21.555], [0.885, 7.784, 21.553], [9.651, 4.178, 16.485], [7.882, 7.784, 21.553], [0.635, 8.361, 16.941], [1.113, 6.615, 17.742], [9.675, 0.177, 18.275], [7.883, 1.284, 19.97], [0.884, 2.534, 21.554], [0.904, 1.56, 17.787], [2.634, 8.932, 21.985], [2.176, 3.421, 14.119], [0.885, 4.005, 20.165], [0.88, 1.283, 19.969], [2.634, 3.683, 21.983], [9.632, 6.488, 21.923], [7.881, 6.534, 19.968], [5.486, 3.981, 14.345], [2.546, 9.494, 16.127], [6.132, 6.491, 21.923], [9.634, 3.68, 21.976], [2.99, 7.713, 17.195], [2.636, 10.37, 20.456], [9.605, 9.442, 16.178], [6.133, 1.242, 21.925], [6.133, 5.12, 20.452], [7.894, 0.18, 16.305], [8.241, 8.238, 17.093], [7.709, 6.54, 17.892], [4.234, 1.355, 17.835], [7.883, 9.257, 20.165], [6.134, 10.371, 20.455], [9.634, 8.928, 21.976], [6.134, 3.682, 21.98], [7.973, 1.438, 17.894], [4.381, 6.532, 19.966], [0.774, 0.215, 15.998], [9.359, 8.433, 14.55], [2.61, 2.505, 18.017], [6.092, 5.214, 18.341], [4.383, 4.005, 20.166], [4.383, 7.782, 21.553], [9.509, 2.829, 18.012], [6.264, 2.562, 18.026], [7.884, 2.535, 21.554], [6.338, 9.369, 16.641], [6.167, 3.85, 16.528], [4.384, 9.255, 20.166], [2.649, 5.414, 18.368], [0.999, 1.618, 14.342], [4.34, 6.442, 17.859], [9.635, 10.37, 20.453], [0.887, 9.256, 20.167], [2.634, 5.12, 20.453], [7.883, 4.007, 20.164], [4.918, 5.542, 16.136], [9.7, 5.648, 18.177], [6.243, 0.063, 18.346], [3.987, 6.14, 13.815], [4.471, 10.159, 16.509], [9.634, 1.238, 21.926], [0.883, 6.531, 19.969], [0.807, 5.44, 16.131], [2.848, 0.877, 14.834], [5.917, 7.726, 17.736], [7.841, 5.172, 16.447], [3.986, 2.484, 14.372], [6.321, 10.136, 13.18], [7.849, 7.747, 13.604], [6.666, 6.348, 14.273], [1.235, 5.009, 14.321], [6.464, 8.983, 14.597], [10.143, 3.948, 11.582]]}, "structure_after_r2SCAN": {"cell_angstrom": [10.5, 10.5, 27.0], "elements": "O O O O Si O O Si O O O Si O O Si O O Si O O O O O O O O O O Si O Si O Si O O Si O Si O O O O Si O Si O O Si O O Si Si Si O O Si O O O O O Si Si O Si Si O Si Si Si O O O O O O O O O O Hf Hf Hf Hf Hf O Hf O O Hf Hf O O O O O O O O Hf O O O Hf Hf O Hf O O Hf Hf O Hf O O Hf O O O O O O Hf O O Hf Hf Hf O O Hf Hf Hf O Hf O O O O O O O O O O O O Sc Ga Sc O Ga O O", "tags": "0100001010110000100011001011011001110111011010101010100011111110001101102121212122212111221212222211221212211112222121111221121121112222111112211111111111", "positions_angstrom": [[1.927, 1.31, 7.411], [7.876, 9.342, 12.13], [3.949, 4.829, 5.64], [0.362, 1.265, 5.29], [1.901, 1.433, 5.778], [4.692, 8.739, 5.156], [6.266, 7.106, 11.405], [2.369, 4.428, 5.77], [8.01, 3.114, 12.872], [0.579, 6.617, 7.214], [9.888, 4.444, 14.026], [5.328, 5.302, 14.286], [9.398, 4.539, 6.991], [5.057, 4.369, 7.841], [8.849, 8.543, 5.836], [2.846, 0.21, 5.264], [7.945, 2.512, 15.532], [0.757, 1.27, 8.528], [10.086, 7.746, 5.115], [2.122, 8.178, 5.635], [6.58, 1.123, 13.715], [8.345, 5.651, 11.986], [7.41, 8.107, 5.203], [7.438, 3.297, 8.216], [5.402, 2.706, 9.809], [5.612, 6.641, 6.45], [4.657, 8.092, 9.472], [3.515, 7.444, 11.7], [5.364, 5.053, 6.41], [9.453, 1.134, 13.864], [2.303, 1.515, 10.979], [6.166, 9.104, 7.274], [8.04, 3.655, 6.739], [2.111, 3.151, 10.69], [0.397, 5.095, 9.353], [8.463, 8.377, 8.963], [9.86, 1.13, 7.723], [8.028, 1.877, 13.974], [3.939, 1.278, 11.224], [0.146, 2.62, 9.222], [2.357, 2.89, 5.217], [7.023, 9.006, 9.507], [7.397, 6.144, 10.71], [6.804, 4.389, 5.929], [0.65, 3.74, 10.239], [1.598, 4.3, 7.226], [5.159, 9.462, 11.781], [5.981, 8.136, 5.966], [6.859, 0.812, 10.767], [1.528, 5.65, 5.015], [5.295, 1.17, 10.262], [9.491, 1.085, 6.136], [6.112, 3.834, 8.96], [8.904, 10.156, 5.684], [3.611, 9.394, 7.462], [0.962, 7.053, 5.697], [1.505, 1.097, 12.283], [9.217, 9.598, 9.835], [8.411, 6.906, 9.677], [1.629, 0.631, 9.756], [6.608, 4.982, 9.978], [7.772, 9.956, 10.638], [4.883, 8.031, 11.087], [8.875, 8.168, 7.41], [4.966, 9.235, 8.353], [0.256, 5.11, 7.729], [1.559, 6.13, 13.025], [9.089, 4.272, 12.61], [3.306, 9.262, 5.862], [2.923, 6.983, 13.149], [5.017, 0.212, 9.025], [8.444, 2.309, 5.916], [2.708, 6.145, 21.682], [2.561, -0.304, 17.93], [2.704, 0.895, 21.685], [2.791, 8.169, 14.238], [6.206, 8.585, 21.741], [0.573, 2.462, 15.862], [4.453, 0.935, 19.731], [4.659, 2.245, 15.979], [9.707, 4.774, 20.211], [4.456, 2.188, 21.315], [0.957, 7.437, 21.313], [9.717, 3.916, 16.293], [7.955, 7.438, 21.313], [0.712, 8.065, 16.731], [1.196, 6.319, 17.533], [9.736, -0.152, 18.045], [7.955, 0.938, 19.73], [0.956, 2.187, 21.314], [0.956, 1.254, 17.58], [2.707, 8.585, 21.745], [2.24, 3.164, 13.941], [0.958, 3.659, 19.925], [0.952, 0.936, 19.729], [2.706, 3.336, 21.743], [9.705, 6.142, 21.683], [7.953, 6.187, 19.728], [5.525, 3.703, 14.102], [2.588, 9.205, 15.941], [6.204, 6.144, 21.683], [9.706, 3.333, 21.736], [3.049, 7.403, 16.99], [2.708, 10.024, 20.216], [9.661, 9.129, 15.995], [6.206, 0.895, 21.685], [6.206, 4.774, 20.212], [7.956, -0.122, 16.071], [8.297, 7.942, 16.909], [7.761, 6.229, 17.665], [4.308, 1.046, 17.588], [7.956, 8.91, 19.925], [6.206, 10.024, 20.215], [9.707, 8.582, 21.736], [6.207, 3.336, 21.74], [8.038, 1.132, 17.66], [4.454, 6.185, 19.726], [0.803, -0.072, 15.789], [9.378, 8.14, 14.362], [2.677, 2.169, 17.794], [6.15, 4.881, 18.097], [4.456, 3.658, 19.926], [4.456, 7.436, 21.313], [9.567, 2.513, 17.807], [6.325, 2.241, 17.792], [7.956, 2.188, 21.314], [6.399, 9.056, 16.451], [6.22, 3.549, 16.306], [4.456, 8.908, 19.926], [2.715, 5.087, 18.136], [1.036, 1.366, 14.196], [4.391, 6.119, 17.624], [9.708, 10.023, 20.213], [0.96, 8.91, 19.926], [2.706, 4.773, 20.213], [7.956, 3.66, 19.924], [4.936, 5.222, 15.907], [9.768, 5.331, 17.954], [6.32, -0.259, 18.122], [4.023, 5.867, 13.592], [4.531, 9.85, 16.306], [9.706, 0.891, 21.686], [0.955, 6.184, 19.728], [0.898, 5.163, 15.934], [2.89, 0.604, 14.66], [5.974, 7.39, 17.494], [7.899, 4.888, 16.218], [4.041, 2.192, 14.13], [6.334, 9.954, 13.088], [7.834, 7.527, 13.43], [6.685, 6.089, 14.105], [1.301, 4.741, 14.133], [6.44, 8.721, 14.419], [10.211, 3.859, 11.539]]}, "run_times": ["melt and quench of 2 cells with the learned potential PET-MAD, 64 runs (154 atoms): 1,962 to 5,348 s each on 4 vCPUs (AMD EPYC, Intel Xeon).", "r²SCAN relaxation, 128 runs (154 atoms): 89 to 797 s each on 16 vCPUs (AMD EPYC, Intel Xeon).", "HSE06 single point, 4 runs (154 atoms): 390 to 873 s each on 16 vCPUs (AMD EPYC, Intel Xeon)."]}